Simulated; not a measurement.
{"formula": "Zr5CSb3", "space_group": "P6_3/mcm", "property": "phonon-limited electrical resistivity", "method": {"name": "Harmonic phonons and their coupling to the electrons by linear response in PBEsol, with spin–orbit coupling, and then the Boltzmann equation, whose result our own script scales to the converged plasma energy", "program": "dft", "known_error": "In our tests on 16 heavy metals it gave 0.6 to 1.3 times the measured resistivities, and typically 0.85 times."}, "notes": ["The mesh of phonons stands for a supercell 12 Å wide. The electrons' smearing of 0.4 eV, with which the phonons were calculated, can hide a weak charge-density wave. For the sums over the Fermi surface, the phonons and their coupling were interpolated onto a much denser mesh.", "The resistivity that is given without an axis is the inverse of the conductivity's mean over directions, the mean free path is a mean too, and the plasma energy a root mean square.", "In our tests on 19 superconductors, which were without spin–orbit coupling, λ in PBEsol missed the value inferred from experiment by a factor of 1.4 on average.", "It's in PBEsol since we don't run r²SCAN's linear response with spin–orbit coupling."], "caution": "Some of these results are doubtful; see the notes after them.", "structure": {"cell": {"a": 8.406, "c": 5.871}, "sites": [["Zr", "4d", "1/3", "2/3", 0], ["Zr", "6g", 0.2202, 0, 0.25], ["C", "2b", 0, 0, 0], ["Sb", "6g", 0.5958, 0, 0.25]], "relaxed_in": "r²SCAN", "starting_structure": "a calculated one from the Materials Project"}, "values": {"resistivity_300K_microohm_cm": 140, "resistivity_by_axis_300K_microohm_cm": {"a": 210, "c": 86}, "resistivity_rise_300K_percent_per_K": 0.38, "resistivity_77K_microohm_cm": 20, "resistivity_of_8nm_wire_along_best_of_three_axes_300K_microohm_cm": 99, "current_weighted_mean_free_path_300K_nm": 2.2, "drude_lifetime_300K_fs": 7.5, "electronic_thermal_conductivity_by_wiedemann_franz_300K_W_per_m_K": 5.2, "plasma_energy_eV": 2.2, "plasma_energy_by_axis_eV": {"a": 1.8, "c": 2.7}, "root_mean_square_fermi_speed_1e6_m_per_s": 0.22, "states_of_both_spins_at_fermi_level_per_eV_per_atom": 0.7, "electron_phonon_coupling_lambda": 0.6, "transport_electron_phonon_coupling": 0.6, "phonon_energy_below_which_half_of_the_transport_coupling_lies_meV": 16, "phonon_energy_below_which_half_of_the_resistivity_at_77K_lies_meV": 14}, "ground_state": {"method": "r²SCAN", "program": "dft", "energy_above_hull_meV_per_atom": 0, "magnetic_order": "none"}, "notes_on_the_results": {"notes": ["The values aren't for the structure given, but for the one to which it relaxes again in PBEsol without spin–orbit coupling, where its volume is 3.1% smaller.", "In μΩ cm, the resistivity is 1207 times the transport coupling, λ_tr, over the square of the plasma energy in eV, times 0.92 for how fully 300 K excites the phonons, and times 0.98 for the rest: the current favours the states that scatter least, and the bands change within kT of the Fermi level. The rise with temperature and the value at 77 K are by Ziman's formula, which at 77 K lay 10 to 80% above the full Boltzmann equation in our tests.", "The mean free path is so short that a real crystal's resistivity would begin to saturate, below the value given. The wire is a square one along c, the best of three directions at right angles, whose walls scatter every electron diffusely. Wires in other directions may differ: in our two tests on cubic metals, they gave up to 7% more in NiAl, and about twice as much in ReO₃.", "The mean free path isn't scaled to the converged plasma energy, and its convergence with the mesh for the Fermi surface wasn't checked. With an eighth of the points on the mesh for the Fermi surface, the resistivity comes out 2% lower, and changes by up to 2% along single directions, and the wire's differs by 2%. The full mesh's density of states is within 3% of the converged one. The phonons' own mesh wasn't refined."]}, "run_times": {"this_property": ["PBEsol single point, 2 runs (18 atoms): 14 s (36 k-points) and 24 s (324 k-points) on 4 vCPUs (Intel Xeon).", "PBEsol relaxation (18 atoms, 175 k-points, 5 steps): 14 s on 16 vCPUs (Intel Xeon).", "PBEsol+SOC DFPT electron–phonon coupling with its ground state, Boltzmann resistivity and Eliashberg equations (18 atoms, 6×6×6 k-mesh, 2×2×2 q-mesh, 14×14×14 fine k- and q-mesh): 92 min on 60 vCPUs (Intel Xeon).", "Together these used 92 vCPU-hours."]}}